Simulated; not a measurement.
{"formula": "InCr4Se8", "space_group": "F-43m", "property": "band gap", "method": {"name": "HSE06, without phonons or spin–orbit coupling", "program": "dft", "known_error": "In our tests HSE06 and r²SCAN disagreed on which magnets are half-metals, as on Co₂MnSi and Co₂FeSi, and we have no test of one spin's gap against measurement."}, "notes": ["HSE06 exaggerates a metal's splitting of the spins, and can make a half-metal of one that really has no such gap, or no moments.", "The calculation keeps the crystal's symmetry, so it could miss a gap that needs orbitals or charges to order, or atoms to pair.", "The remaining notes are on the crystal's structure and ground state.", "Without a U, r²SCAN can turn an insulating sulfide or selenide with moments into a metal, as r²SCAN did GaV₄S₈ in our tests, though most such metals had no gap in HSE06 either.", "r²SCAN can give a metal moments that are too large, or that the real one lacks, and can choose the wrong order."], "values": {"band_gap_eV": 0.0, "gap_of_one_spin_eV": 1.17}, "structure": {"cell": {"a": 10.605}, "sites": [["In", "4a", 0, 0, 0], ["Cr", "16e", 0.3828, 0.3828, 0.3828], ["Se", "16e", 0.1397, 0.1397, 0.1397], ["Se", "16e", 0.6176, 0.6176, 0.6176]], "relaxed_in": "r²SCAN", "starting_structure": "a calculated one from the Alexandria database"}, "ground_state": {"method": "r²SCAN", "program": "dft", "energy_above_hull_meV_per_atom": 0, "band_gap_eV": 0.0, "magnetic_order": "ferromagnetic"}, "notes_on_the_results": {"notes": ["It is a half-metal in HSE06: the minority spin has a gap of 1.17 eV, with the Fermi level about 0.2 eV above the gap's lower edge.", "In r²SCAN it is a half-metal too.", "The remaining notes are on the crystal's structure and ground state.", "The ground state's Fermi level lies about 0.1 eV below a gap of about 0.4 eV, with 1 hole between them for every 13 atoms."]}, "run_times": {"this_property": ["HSE06 single point with band energies (13 atoms, 4×4×4 k-mesh, bands at 3 k-points, spin-polarised): 2.3 min on 16 vCPUs (Intel Xeon).", "HSE06 single point with band energies (13 atoms, 4×4×4 k-mesh, bands at 3 k-points, spin-polarised): 86 s on 32 vCPUs (Intel Xeon).", "PBEsol+U single point, 6 runs (13 atoms, 2×2×2 k-mesh, spin-polarised): 4 to 21 s each on 4 vCPUs, summing to 54 s.", "PBEsol+U search for the lowest filling of the orbitals (13 atoms, 2×2×2 k-mesh, spin-polarised, light settings): 7 s on 4 vCPUs (AMD EPYC).", "Together these used 86 vCPU-minutes."]}}